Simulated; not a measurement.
{"formula": "Rb4Au2BiP", "space_group": "Amm2", "property": "electric field gradients and quadrupole couplings", "method": {"name": "r²SCAN+rVV10", "program": "dft", "known_error": "These runs use's own PAW data, which differ from the ground state's."}, "notes": ["Spin–orbit coupling is left out, which can move the gradients at and beside Au and Bi. In our tests it moved some heavy elements' by next to nothing, and Bi's in Bi₂Se₃ by over half.", "The remaining notes are on the crystal's structure and ground state.", "With spin–orbit coupling a gap in r²SCAN+rVV10 is usually too narrow, so it needn't be nearer the real one than the gap without."], "caution": "The crystal's structure or ground state is in some doubt; see the notes after the results.", "values": {"sites": {"Rb1": {"Vzz_1e21_V_per_m2": 1.63, "asymmetry": 0.73, "isotope": "87Rb", "quadrupole_coupling_size_MHz": 5.25, "highest_NQR_line_MHz": 2.85}, "Rb2": {"Vzz_1e21_V_per_m2": -2.85, "asymmetry": 0.54, "isotope": "87Rb", "quadrupole_coupling_size_MHz": 9.21, "highest_NQR_line_MHz": 4.82}, "Au": {"Vzz_1e21_V_per_m2": -51.1, "asymmetry": 0.05, "isotope": "197Au", "quadrupole_coupling_size_MHz": 675, "highest_NQR_line_MHz": 338}, "Bi": {"Vzz_1e21_V_per_m2": -33.3, "asymmetry": 0.18, "Vzz_axis": "along b", "isotope": "209Bi", "quadrupole_coupling_size_MHz": 340, "highest_NQR_line_MHz": 56.5}, "P": {"Vzz_1e21_V_per_m2": -3.63, "asymmetry": 0.09}}}, "structure": {"cell": {"a": 6.752, "b": 10.652, "c": 7.685}, "sites": [["Rb", "4d", 0, 0.1626, 0], ["Rb", "4e", 0.5, 0.1752, 0.328], ["Au", "4c", 0.2767, 0, 0.6936], ["Bi", "2a", 0, 0, 0.4313], ["P", "2b", 0.5, 0, 0.9335]], "relaxed_in": "r²SCAN+rVV10", "starting_structure": "a calculated one from the Open Quantum Materials Database"}, "ground_state": {"method": "r²SCAN+rVV10", "program": "dft", "energy_above_hull_meV_per_atom": 16, "magnetic_order": "none"}, "notes_on_the_results": {"notes": ["The gradients are for atoms at rest. Vzz is the tensor's principal value of largest size. A coupling is the size of eQVzz/h, for the isotope's tabulated quadrupole moment Q (Stone, IAEA, INDC(NDS)-0833, 2021, and for Bi arXiv:2503.19488). A site's number counts its element's sites in the structure's order.", "By Löwdin's projections in the DFT code, Bi's p orbital along the axis of Vzz holds 1.63 electrons, and the two across it 1.40 each on average. These counts move charge from anions to cations, so they compare only between sites with like neighbours, and to about 0.03 electron. In our tests such counts followed large changes of a gradient, but not always those of about 10%.", "The gradient at Au is less sure than the known error says. Those of linear gold(I) were 11 to 38% too small, and those of square-planar gold(III) up to 1.9 mm/s off, most of all where the measured one is near zero.", "The remaining notes are on the crystal's structure and ground state.", "Spin–orbit coupling narrows the gap in r²SCAN+rVV10 little, if at all. In our tests on such compounds of Pb, Bi or Po, that gap was typically 20 to 30% narrower than HSE06's, which may itself be too wide."]}, "run_times": {"this_property": ["r²SCAN+rVV10 single point with electric field gradients (8 atoms, 144 k-points): 60 s on 4 vCPUs (Intel Xeon).", "r²SCAN+rVV10 single point (8 atoms, 144 k-points): 36 s on 4 vCPUs (Intel Xeon).", "Together these used 6.4 vCPU-minutes."]}}